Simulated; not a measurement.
{"formula": "Ba2AlTe4", "space_group": "P2_1/m", "property": "relaxed structure and formation energy", "method": {"name": "r²SCAN+rVV10", "program": "dft", "known_error": "On compounds with a large volume per atom in our tests, it missed measured formation enthalpies by 0.06 eV per atom and volumes by 1.7% on average. Its competing phases and elements may have used one too. Put on one zero, their energies agreed within 0.13 meV per atom in nine of ten, but about one magnetic run in fifty ended in another state."}, "notes": ["A learned potential took the relaxation's first steps, and DFT finished it. No distortion of lower symmetry was looked for, except any that an order of spins or orbitals brings, so the crystal may be unstable against one.", "The values with spin–orbit coupling rest on a further run, with no atom moved. All the others leave it out.", "The hull is built from a list of measured and predicted phases of these elements, in the same method. Most of those were relaxed by a learned potential and then loosely by DFT, which in a few left the potential's cell as it was.", "The states at the Fermi level are averaged over about 0.1 eV.", "A label such as Ba1 counts that element's sites, in the structure's order.", "The formation energy is relative to bcc Ba, fcc Al and trigonal Te.", "Our list of phases has no other structure of this formula, so none was compared."], "values": {"formation_energy_eV_per_atom": -1.425, "energy_above_hull_meV_per_atom": 17, "cohesive_energy_eV_per_atom": 4.03, "band_gap_eV": 0.0, "states_at_fermi_level_per_eV_per_atom": 0.07, "unenhanced_sommerfeld_coefficient_mJ_per_K2_per_mol_of_atoms": 0.17, "density_g_per_cm3": 5.29, "volume_Å3_per_atom": 36.4, "magnetic_order": "none", "formation_energy_with_spin_orbit_eV_per_atom": -1.419, "band_gap_with_spin_orbit_eV": 0.0, "states_at_fermi_level_with_spin_orbit_per_eV_per_atom": 0.07, "dimensions_of_bonding": 3, "is_polar": false, "nearest_neighbours_Å": {"Al–Te": 2.57, "Ba–Te": 3.47}, "neighbours": {"Ba1": "8 Te at 3.50 to 3.60 Å", "Ba2": "8 Te at 3.47 to 3.60 Å", "Al": "4 Te (1 at 2.57, 1 at 2.59 and 2 at 2.65 Å) [AlTe₄, with angles of 82, 110, 111 and 124°]", "Te1": "1 Al at 2.57 Å and 4 Ba (1 at 3.57 and 3 at 3.60 Å)", "Te2": "1 Al at 2.59 Å and 4 Ba (1 at 3.47, 1 at 3.50 and 2 at 3.55 Å)", "Te3": "1 Al at 2.65 Å and 4 Ba (1 at 3.58, 1 at 3.59 and 2 at 3.60 Å)"}, "shortest_distances_of_other_pairs_Å": {"Ba–Al": 3.91}, "lowest_mixture_of_other_formulas": [{"formula": "BaAl2Te4", "space_group": "P4/nbm", "share_of_atoms": 0.5, "formation_energy_eV_per_atom": -1.061, "structure_is_from": "the Materials Project"}, {"formula": "BaTe", "space_group": "Fm-3m", "share_of_atoms": 0.286, "formation_energy_eV_per_atom": -2.114, "structure_is_from": "the Materials Project"}, {"formula": "BaTe2", "space_group": "I4/mcm", "share_of_atoms": 0.214, "formation_energy_eV_per_atom": -1.433, "structure_is_from": "the Materials Project"}], "energy_above_that_mixture_meV_per_atom": 17}, "structure": {"cell": {"a": 8.034, "b": 6.759, "c": 9.853, "beta": 107.74}, "sites": [["Ba", "2e", 0.219, 0.25, 0.4274], ["Ba", "2e", 0.2627, 0.25, 0.9439], ["Al", "2e", 0.7522, 0.25, 0.8092], ["Te", "2e", 0.8994, 0.25, 0.0804], ["Te", "2e", 0.9233, 0.25, 0.6253], ["Te", "4f", 0.4914, 0.5085, 0.7346]], "relaxed_in": "r²SCAN+rVV10", "before_relaxation": {"source": "a calculated one from the Alexandria database", "space_group": "P2_1/m", "cell": {"a": 8.216, "b": 6.808, "c": 9.989, "beta": 107.57}, "sites": [["Ba", "2e", 0.2247, 0.25, 0.4304], ["Ba", "2e", 0.258, 0.25, 0.9417], ["Al", "2e", 0.7562, 0.25, 0.8116], ["Te", "2e", 0.9029, 0.25, 0.0807], ["Te", "2e", 0.9218, 0.25, 0.6255], ["Te", "4f", 0.4972, 0.5075, 0.7384]]}}, "notes_on_the_results": {"notes": ["Through its 8 Te, Ba1 shares faces with 2 Ba, edges with 6 Ba and 3 Al, and corners with 6 Ba and 2 Al. Through its 8 Te, Ba2 shares faces with 2 Ba, edges with 6 Ba and 4 Al, and corners with 6 Ba. Through its 4 Te, Al shares edges with 7 Ba, and corners with 2 Ba.", "The relaxed crystal is itself among the listed phases, one from Alexandria.", "No moments survive from a start with parallel spins."]}, "run_times": {"relaxation_and_ground_state": ["The learned potential PET-MAD, first guess at the structure, which DFT may not use (14 atoms): 12 s on 4 vCPUs (Intel Xeon).", "r²SCAN+rVV10 single point, 3 runs (14 atoms): from 17 s (72 k-points, spin-polarised, light settings) to 47 s (72 k-points, light settings) on 4 vCPUs, summing to 96 s.", "r²SCAN+rVV10 relaxation (14 atoms, 80 k-points, 8 steps): 75 s on 4 vCPUs (Intel Xeon 6975P-C).", "r²SCAN+rVV10 relaxation (14 atoms, 180 k-points, 5 steps): 21 s on 16 vCPUs (AMD EPYC).", "r²SCAN+rVV10 single point with band energies (14 atoms, 100 k-points, bands at 162 k-points): 3 s on one H100 GPU.", "r²SCAN+rVV10 single point with density of states (14 atoms, 50 k-points, 400-point k-mesh for the density of states): 1.8 min on 4 vCPUs (Intel Xeon Platinum 8175M).", "r²SCAN+rVV10+SOC single point with density of states (14 atoms, 50 k-points, 400-point k-mesh for the density of states): 5 s on one H100 GPU.", "Together these used 25 vCPU-minutes and 8 s of an H100."]}}